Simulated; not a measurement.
{"formula": "Mg4Sc3Si8O24", "space_group": "P2", "property": "magnetic ground state among collinear orders", "method": {"name": "r²SCAN", "program": "dft", "known_error": "On oxides and halides that come out as metals without a U in our tests, it told rightly whether a magnet has a net moment or is an antiferromagnet in 25 of 44, and gave moments to 32 of 38 that have no magnetic order. Its competing phases and elements may have used any of our builds. Put on one zero, their energies agreed within 0.13 meV per atom in nine of ten, but about one magnetic run in fifty ended in another state."}, "notes": ["The moments are spins alone, and a site's is that within a sphere whose radius is about 0.4 of its atom's shortest bond.", "A label such as Sc1 counts that element's sites, in the structure's order.", "The polarisation is averaged over about 0.1 eV.", "Without a U, r²SCAN can turn an insulating oxide or halide with moments into a metal.", "r²SCAN can give a metal moments that are too large, or that the real one lacks, and can choose the wrong order."], "caution": "Some of these results are doubtful; see the notes after them.", "structure": {"cell": {"a": 5.381, "b": 8.882, "c": 9.347, "beta": 90.52}, "sites": [["Mg", "1a", 0, 0, 0], ["Mg", "1a", 0, 0.3635, 0], ["Mg", "1b", 0, 0.876, 0.5], ["Mg", "1c", 0.5, 0.8363, 0], ["Sc", "1b", 0, 0.4865, 0.5], ["Sc", "1c", 0.5, 0.1947, 0], ["Sc", "1d", 0.5, 0.6894, 0.5], ["Si", "2e", 0.1668, 0.1893, 0.7094], ["Si", "2e", 0.1773, 0.6949, 0.7968], ["Si", "2e", 0.3173, 0.518, 0.204], ["Si", "2e", 0.3332, 0.0117, 0.2946], ["O", "2e", 0.0473, 0.5862, 0.1445], ["O", "2e", 0.0653, 0.0828, 0.3505], ["O", "2e", 0.1473, 0.3551, 0.6489], ["O", "2e", 0.154, 0.1881, 0.8845], ["O", "2e", 0.1622, 0.7015, 0.623], ["O", "2e", 0.1829, 0.8509, 0.8804], ["O", "2e", 0.3195, 0.5235, 0.375], ["O", "2e", 0.3184, 0.362, 0.1176], ["O", "2e", 0.3182, 0.8543, 0.379], ["O", "2e", 0.3287, 0.0024, 0.1202], ["O", "2e", 0.4206, 0.105, 0.6572], ["O", "2e", 0.4523, 0.6268, 0.8506]], "relaxed_in": "r²SCAN", "starting_structure": "a calculated one from the Alexandria database"}, "values": {"magnetic_order": "ferrimagnetic", "kind_of_order_is_decided_in_this_method": false, "net_moment_μB_per_formula_unit": 0.06, "magnetisation_T": 0.001, "site_moments_μB": {"Sc1": -0.09, "Sc2": 0.29, "Sc3": -0.18}, "spin_polarisation_at_fermi_level_percent": 49, "list_of_orders": [{"order": "spins opposed in none of the Sc2–Sc2 pairs at 5.38 Å, none of the Sc2–Sc3 pairs at 6.41 Å and all at 6.48 Å", "energy_meV_per_magnetic_atom": -1.0}, {"order": "parallel spins", "energy_meV_per_magnetic_atom": -0.9}, {"order": "spins opposed in none of the Sc2–Sc2 pairs at 5.38 Å, half of the Sc2–Sc3 pairs at 6.41 Å and half at 6.48 Å", "energy_meV_per_magnetic_atom": -0.7}, {"order": "spins opposed in all of the Sc2–Sc2 pairs at 5.38 Å, half of the Sc2–Sc3 pairs at 6.41 Å and half at 6.48 Å", "energy_meV_per_magnetic_atom": -0.6}, {"order": "the ground state's order (spins opposed in none of the Sc2–Sc2 pairs at 5.38 Å, all of the Sc2–Sc3 pairs at 6.41 Å and all at 6.48 Å)", "energy_meV_per_magnetic_atom": 0}]}, "ground_state": {"method": "r²SCAN", "program": "dft", "energy_above_hull_meV_per_atom": 79}, "notes_on_the_results": {"notes": ["By their coarse meshes of k-points, the list's energies can be several meV off.", "The magnetic order is undecided, since the lowest states are too close to rank with confidence. One of them has a net moment of 0.5 μB per formula unit, and the values are for another. Spins are parallel out to 5.38 Å, and opposed in all of the Sc2–Sc3 pairs at 6.41 Å and in all at 6.48 Å.", "No state is clearly lower than this one, of those found from 11 collinear starts. The list's distances and energies, per magnetic atom, are from rougher runs with fewer k-points, on the structure relaxed from parallel spins. With the two compared states relaxed and with the full k-points, the lowest of them lies 0.5 meV per magnetic atom below this state, which is too little to count. Some spins of a parallel start turned over by themselves, so there is no relaxed parallel state to compare with. The list leaves out further states, from −0.7 up. The atoms that count as magnetic here are 2/3 of the Sc.", "The ground state's Fermi level lies about 0.2 eV above a gap of about 5.5 eV, with 1 electron between them for every 39 atoms. A functional without exact exchange, or a high symmetry, can spread out a carrier that the real crystal traps. The majority spin has a gap of 0.21 eV, with the Fermi level within 0.05 eV of its lower edge."]}}